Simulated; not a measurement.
{"material": "amorphous Ge₂₁In₁₉Te₆₀", "family": "selector and phase-change alloys", "design": {"base": "Te", "second": "In", "second_percent": 19, "third": "Ge", "third_percent": 21, "fourth": null, "fourth_percent": 0}, "nominal_atomic_percent": {"Ge": 21.0, "In": 19.0, "Te": 60.0}, "method": "One cell of this glass, which learned potentials quenched from the melt and DFT then relaxed. One cell's values scatter about the glass's. The melts were cooled under a load, which was chosen to bring six trial glasses near their measured densities. So fast a quench leaves more disorder than a real glass has, and the composition may really crystallise or unmix. VASP then calculated the cells in r²SCAN+rVV10 at one k-point, without spin. A cell counts as relaxed if no force is over 0.15 eV/Å. A learned potential proposes how the ions follow a strain or a field, and directions in which it slides are pinned. That can leave one cell's modulus a fifth too high. The moduli are Voigt's averages, an upper bound. Neighbours are counted within 0.4 Å of the sum of their covalent radii but not across four-membered rings, and their means are over the atoms. The mean bond length averages each kind of bond's median. The formation energy is from the elements' crystals and molecules, whose runs had their own cutoff and k-meshes, with no correction. The electrons' responses are plain r²SCAN's. The spectrum is of independent electrons on a finer mesh, with the empty bands raised by HSE06's shift. Tauc's line is fitted where α is 100,000 to 400,000 per cm. The index is at 1550 nm, from that spectrum alone. The index leaves out the defects' absorption, below the Tauc gap or under 0.25 eV in r²SCAN. A nearly gapless cell's index can be a fifth from the others'.", "check_against_measurements": {"summary": "Against measurements on chalcogenide films and glasses, this method's mean error, and its root-mean-square error in a change, were: density 3% low and 4% (32 cases, and 1 with no value); Young's modulus 14% low and 20% (32 cases); index 7% high and 11% (18 cases); dielectric constant κ 4% high and 24% (8 cases, and 2 with no value); Tauc gap 22% low and 29% (27 cases). Over amorphous materials of all sorts, they were 1% high and 2% for 50 bond lengths, and 1% high and 13% for 53 coordination numbers. Between like materials the Tauc gap did no better than predicting no change. There were too few cases to judge dielectric constant κ. No formation energy or thermal conductivity was compared.", "properties": {"density": {"bar": "met", "least_change_taken_as_resolved": "10%"}, "Young's modulus": {"bar": "missed, with an error in a change of 20%, against a bar of 13% and 44% for predicting no change", "least_change_taken_as_resolved": "22%"}, "refractive index": {"bar": "missed, with an error in a change of 11%, against a bar of 3.5% and 22% for predicting no change", "least_change_taken_as_resolved": "13%"}, "mean bond length": {"bar": "missed, with an error in a change of 2.7% among films, against a bar of 2% and 22% for predicting no change", "least_change_taken_as_resolved": "4%"}, "mean coordination number": {"bar": "missed, with an error in a change of 13% (15% among films), against a bar of 10% and 69% for predicting no change", "least_change_taken_as_resolved": "17%"}}, "failed": {"Tauc gap, between like materials": "an error in a change of 29%, against a bar of 9% and 24% for predicting no change"}}, "atoms_in_the_cell": {"Ge": 21, "In": 18, "Te": 59}, "density_g_per_cm3": 5.482, "youngs_modulus_gpa": 24.432, "mean_coordination": 2.959, "mean_bond_length_angstrom": 2.765, "formation_energy_ev_per_atom": -0.116, "static_dielectric_constant": 21.593, "refractive_index": 3.918, "tauc_gap_ev": 0.618, "bulk_modulus_gpa": 18.974, "shear_modulus_gpa": 9.504, "electronic_dielectric_constant": 12.647, "hse06_gap_between_levels_at_gamma_ev": 0.785, "failures": [], "structure_from_the_learned_potential": {"cubic_cell_side_angstrom": 14.79, "positions_angstrom": {"Ge": [[14.126, 2.015, 14.752], [13.6, 8.324, 5.178], [1.61, 1.338, 11.745], [13.441, 5.192, 12.492], [6.899, 11.485, 1.58], [5.09, 4.096, 7.804], [0.88, 7.263, 1.734], [5.378, 5.352, 3.645], [5.768, 13.134, 9.53], [8.414, 7.535, 2.202], [9.454, 13.485, 3.212], [7.436, 2.459, 2.528], [4.077, 6.12, 11.213], [12.148, 14.433, 8.985], [2.553, 3.644, 11.114], [1.427, 9.654, 9.951], [5.42, 7.761, 4.148], [4.362, 10.505, 11.881], [4.016, 14.193, 5.041], [0.507, 3.02, 5.122], [0.498, 6.542, 9.5]], "In": [[12.058, 3.616, 8.767], [10.408, 4.505, 0.222], [3.986, 13.406, 13.922], [4.543, 1.529, 8.831], [9.935, 11.526, 10.517], [11.851, 9.269, 12.688], [6.768, 8.534, 9.696], [11.444, 2.168, 3.255], [8.344, 5.016, 9.978], [6.714, 4.816, 14.39], [8.407, 1.477, 8.557], [13.828, 14.38, 3.102], [1.379, 11.741, 3.867], [9.98, 11.528, 0.212], [8.699, 10.233, 4.854], [13.774, 10.383, 1.681], [1.211, 13.888, 7.776], [3.276, 2.266, 1.509]], "Te": [[5.424, 0.804, 2.593], [8.495, 13.796, 0.677], [4.434, 12.43, 1.672], [7.683, 11.221, 8.797], [1.778, 9.846, 1.772], [1.896, 6.322, 4.053], [6.134, 12.306, 12.423], [3.825, 10.481, 9.334], [1.651, 14.149, 2.353], [0.868, 3.364, 2.469], [5.942, 8.662, 1.773], [1.093, 4.583, 13.189], [3.743, 1.385, 13.562], [4.211, 3.732, 5.334], [12.08, 0.442, 1.067], [13.886, 1.593, 9.182], [11.101, 13.916, 11.304], [10.085, 9.742, 2.397], [11.276, 8.078, 6.422], [13.206, 1.276, 5.26], [13.306, 11.769, 4.097], [1.443, 7.688, 11.674], [9.099, 10.009, 12.818], [12.757, 6.075, 10.11], [13.137, 7.817, 2.575], [10.021, 2.852, 10.532], [8.766, 6.737, 14.376], [4.697, 6.726, 8.619], [12.351, 9.974, 10.029], [2.75, 11.899, 6.301], [7.915, 4.845, 3.477], [4.357, 5.035, 1.174], [7.709, 4.016, 7.371], [14.628, 14.766, 13.026], [13.951, 5.675, 5.737], [3.239, 8.41, 5.327], [0.53, 8.511, 7.811], [14.757, 11.472, 11.125], [10.171, 14.562, 7.273], [7.44, 7.914, 5.76], [2.181, 11.294, 13.126], [8.281, 2.474, 0.032], [11.6, 4.811, 2.668], [1.478, 4.287, 8.743], [8.966, 1.189, 4.247], [6.193, 4.321, 11.647], [12.096, 3.054, 13.188], [11.312, 4.637, 6.332], [10.679, 10.765, 6.693], [7.096, 12.391, 4.159], [12.735, 11.606, 14.213], [2.809, 14.318, 10.139], [13.554, 12.636, 7.704], [6.746, 0.665, 10.655], [5.932, 14.64, 6.967], [9.353, 7.528, 9.788], [2.29, 1.209, 6.286], [12.741, 7.057, 14.132], [5.528, 8.214, 12.395]]}}, "structure_relaxed_by_dft": {"cubic_cell_side_angstrom": 14.99, "positions_angstrom": {"Ge": [[14.345, 1.887, 14.903], [13.784, 8.496, 5.313], [1.698, 1.336, 12.061], [13.619, 5.281, 12.82], [7.077, 11.624, 1.565], [5.186, 4.131, 7.859], [0.926, 7.397, 1.855], [5.467, 5.501, 3.687], [5.768, 13.341, 9.68], [8.56, 7.653, 2.267], [9.599, 13.714, 3.268], [7.35, 2.579, 2.588], [4.186, 6.207, 11.392], [12.227, 14.628, 8.978], [2.598, 3.687, 11.441], [1.398, 9.806, 10.044], [5.524, 7.928, 4.246], [4.462, 10.64, 11.968], [4.047, 14.264, 5.157], [0.542, 3.119, 5.161], [0.583, 6.587, 9.734]], "In": [[12.25, 3.684, 8.934], [10.442, 4.469, 0.31], [4.065, 13.476, 14.135], [4.624, 1.516, 8.834], [10.021, 11.643, 10.638], [12.004, 9.383, 12.838], [6.892, 8.627, 9.737], [11.544, 2.181, 3.24], [8.441, 5.088, 10.155], [6.765, 4.921, 14.67], [8.602, 1.585, 8.67], [13.99, 14.606, 3.096], [1.329, 11.815, 4.025], [10.198, 11.724, 0.174], [8.95, 10.341, 4.883], [13.952, 10.509, 1.681], [1.078, 14.286, 7.878], [3.001, 1.708, 1.784]], "Te": [[5.514, 0.653, 2.571], [8.696, 13.987, 0.71], [4.606, 12.645, 1.75], [7.715, 11.356, 8.944], [1.783, 10.013, 1.831], [1.988, 6.543, 4.19], [6.225, 12.483, 12.559], [3.862, 10.587, 9.42], [1.56, 14.13, 2.186], [0.974, 3.51, 2.486], [6.108, 8.879, 1.89], [1.133, 4.838, 13.397], [3.722, 1.291, 13.927], [4.327, 3.807, 5.386], [12.236, 0.437, 1.027], [14.002, 1.555, 9.311], [11.146, 14.1, 11.301], [10.268, 9.862, 2.336], [11.436, 8.152, 6.537], [13.394, 1.352, 5.228], [13.426, 11.99, 4.048], [1.495, 7.881, 11.842], [9.243, 10.157, 12.99], [13.034, 6.074, 10.382], [13.338, 7.946, 2.659], [10.16, 2.93, 10.696], [8.897, 6.78, 14.625], [4.767, 6.752, 8.751], [12.502, 10.095, 10.143], [2.642, 12.126, 6.484], [8.021, 4.969, 3.503], [4.44, 4.988, 1.266], [7.811, 4.139, 7.501], [14.769, 14.886, 13.069], [14.267, 5.812, 5.817], [3.335, 8.701, 5.354], [0.537, 8.489, 7.951], [14.778, 11.583, 11.15], [10.282, 14.871, 7.254], [7.528, 8.102, 5.872], [2.291, 11.43, 13.197], [8.299, 2.523, 0.073], [11.741, 4.844, 2.695], [1.569, 4.288, 9.017], [9.017, 1.241, 4.194], [6.269, 4.408, 11.856], [12.282, 3.139, 13.465], [11.622, 4.779, 6.478], [10.865, 10.891, 6.809], [7.269, 12.474, 4.18], [12.941, 11.716, 14.336], [2.816, 14.635, 10.235], [13.666, 12.909, 7.623], [6.845, 0.71, 10.671], [5.978, 14.766, 7.019], [9.471, 7.616, 9.903], [2.379, 1.222, 6.257], [12.914, 7.232, 14.374], [5.688, 8.335, 12.452]]}}, "run_times": ["melt and quench on a learned NEP in LAMMPS, and an anneal on PET-MAD-S 1.6, 6 runs (98 to 102 atoms): 1,149 to 1,501 s each on 4 vCPUs (AMD EPYC).", "r²SCAN+rVV10 relaxation in VASP, 6 runs (98 to 102 atoms): 688 to 1,248 s each on 16 vCPUs (AMD EPYC).", "r²SCAN response to a field in VASP, 4 runs (98 to 102 atoms): 1,541 to 4,514 s each on 16 vCPUs (AMD EPYC, Intel Xeon).", "r²SCAN+rVV10 force constants in VASP, 4 runs (98 to 102 atoms): 732 to 1,401 s each on 16 vCPUs (AMD EPYC).", "r²SCAN+rVV10 elastic constants in VASP, 6 runs (98 to 102 atoms): 942 to 1,677 s each on 16 vCPUs (AMD EPYC, Intel Xeon).", "HSE06 levels in VASP, 4 runs (98 to 102 atoms): 149 to 462 s each on 16 vCPUs (AMD EPYC, Intel Xeon).", "r²SCAN optical spectrum in VASP, 4 runs (98 to 102 atoms): 541 to 654 s each on 16 vCPUs (AMD EPYC)."]}